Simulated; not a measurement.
{"formula": "Hf3MnRh2", "space_group": "P4/mmm", "property": "relaxed structure and formation energy", "method": {"name": "r²SCAN", "program": "dft", "known_error": "On alloys and other crystals with few anions or none in our tests, it missed measured formation enthalpies by 0.05 eV per atom and volumes by 1.5% on average. Its competing phases and elements may have used any of our builds. Put on one zero, their energies agreed within 0.13 meV per atom in nine of ten, but about one magnetic run in fifty ended in another state."}, "notes": ["A learned potential took the relaxation's first steps, and DFT finished it. No distortion of lower symmetry was looked for, except any that an order of spins or orbitals brings, so the crystal may be unstable against one.", "The values with spin–orbit coupling rest on a further run, with no atom moved. All the others leave it out.", "The hull is built from a list of measured and predicted phases of these elements, in the same method. Most of those were relaxed by a learned potential and then loosely by DFT, which in a few left the potential's cell as it was.", "In our tests the cohesive energies of 22 transition metals missed by 0.4 eV per atom on average, and a compound carries its elements' errors in proportion.", "The states at the Fermi level are averaged over about 0.1 eV.", "A label such as Hf1 counts that element's sites, in the structure's order.", "The formation energy is relative to hcp Hf, antiferromagnetic δ-Mn (lower in r²SCAN than its usual form) and fcc Rh.", "Our list of phases has no other structure of this formula, so none was compared."], "structure": {"cell": {"a": 3.237, "c": 9.527}, "sites": [["Hf", "1a", 0, 0, 0], ["Hf", "2g", 0, 0, 0.3417], ["Mn", "1d", 0.5, 0.5, 0.5], ["Rh", "2h", 0.5, 0.5, 0.1643]], "relaxed_in": "r²SCAN", "before_relaxation": {"source": "a calculated one from the Alexandria database", "space_group": "P4/mmm", "cell": {"a": 3.252, "c": 9.569}, "sites": [["Hf", "1a", 0, 0, 0], ["Hf", "2g", 0, 0, 0.3418], ["Mn", "1d", 0.5, 0.5, 0.5], ["Rh", "2h", 0.5, 0.5, 0.1647]]}}, "values": {"formation_energy_eV_per_atom": -0.652, "energy_above_hull_meV_per_atom": 29, "cohesive_energy_eV_per_atom": 6.18, "band_gap_eV": 0.0, "states_at_fermi_level_per_eV_per_atom": 0.47, "unenhanced_sommerfeld_coefficient_mJ_per_K2_per_mol_of_atoms": 1.1, "density_g_per_cm3": 13.25, "volume_Å3_per_atom": 16.64, "magnetic_order": "none", "formation_energy_with_spin_orbit_eV_per_atom": -0.661, "band_gap_with_spin_orbit_eV": 0.0, "states_at_fermi_level_with_spin_orbit_per_eV_per_atom": 0.48, "dimensions_of_bonding": 3, "is_polar": false, "nearest_neighbours_Å": {"Hf–Mn": 2.74, "Hf–Rh": 2.77}, "neighbours": {"Hf1": "8 Rh at 2.77 Å and 6 Hf (4 at 3.24 and 2 at 3.26 Å)", "Hf2": "4 Mn at 2.74 Å, 4 Rh at 2.85 Å and 6 Hf (1 at 3.02, 4 at 3.24 and 1 at 3.26 Å)", "Mn": "8 Hf at 2.74 Å and 2 Rh at 3.20 Å", "Rh": "8 Hf (4 at 2.77 and 4 at 2.85 Å), 5 Rh (1 at 3.13 and 4 at 3.24 Å) and 1 Mn at 3.20 Å"}, "shortest_distances_of_other_pairs_Å": {"Mn–Mn": 3.24}, "lowest_mixture_of_other_formulas": [{"formula": "HfRh", "space_group": "Cmcm", "share_of_atoms": 0.5, "formation_energy_eV_per_atom": -0.946, "structure_is_by_analogy": true}, {"formula": "HfMn2", "space_group": "P6_3/mmc", "share_of_atoms": 0.25, "formation_energy_eV_per_atom": -0.192, "structure_is_from": "the Materials Project"}, {"formula": "Hf2Rh", "space_group": "I4/mmm", "share_of_atoms": 0.25, "formation_energy_eV_per_atom": -0.641, "structure_is_by_analogy": true}], "energy_above_that_mixture_meV_per_atom": 29}, "notes_on_the_results": {"notes": ["This is the lowest state found from 11 collinear starts. With the two compared states relaxed and with the full k-points, this state lies 161 meV per Mn below parallel spins."]}, "run_times": {"relaxation_and_ground_state": ["The learned potential PET-OMat, first guess at the structure, which DFT may not use (6 atoms): 15 s on 4 vCPUs (AMD EPYC).", "r²SCAN single point, 23 runs: from 10 s (6 atoms, 432 k-points, light settings) to 54 s (12 atoms, 200 k-points, spin-polarised, light settings) on 4 vCPUs (AMD EPYC), summing to 10 min.", "r²SCAN single point, 4 runs (spin-polarised, light settings): from 15 s (12 atoms, 192 k-points) to 38 s (24 atoms, 108 k-points) on 16 vCPUs (AMD EPYC), summing to 90 s.", "r²SCAN relaxation (6 atoms, 384 k-points, 5 steps): 17 s on 4 vCPUs (AMD EPYC).", "r²SCAN relaxation, 2 runs (6 atoms): 10 s (864 k-points, 3 steps) and 15 s (324 k-points, spin-polarised, 6 steps) on 16 vCPUs (AMD EPYC).", "r²SCAN single point, 3 runs (6 atoms, spin-polarised, light settings): from 33 s (384 k-points) to 56 s (392 k-points) on 4 vCPUs (AMD EPYC), summing to 2.2 min.", "r²SCAN single point with band energies (6 atoms, 432 k-points, bands at 205 k-points): 20 s on 4 vCPUs (AMD EPYC).", "r²SCAN single point with density of states (6 atoms, 243 k-points, 1,944-point k-mesh for the density of states): 14 s on 4 vCPUs (AMD EPYC).", "r²SCAN+SOC single point with density of states (6 atoms, 243 k-points, 1,944-point k-mesh for the density of states): 19 s on 16 vCPUs (AMD EPYC).", "Together these used 91 vCPU-minutes."]}}